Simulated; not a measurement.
{"formula": "CeCoSi", "space_group": "P4/nmm", "property": "electric field gradients and quadrupole couplings", "method": {"name": "r²SCAN", "program": "dft", "known_error": "In our tests on 74 crystals, none a known magnet or with a U, 83 quadrupole couplings lay typically 10% from the measured ones, but small ones can be far off, and in four salts with nearly degenerate d orbitals Fe's Mössbauer splittings were mostly 1.6 to 3 times too large."}, "notes": ["The gradients are for atoms at rest. Vzz is the tensor's principal value of largest size. A coupling is the size of eQVzz/h, for the isotope's tabulated quadrupole moment Q (Stone, IAEA, INDC(NDS)-0833, 2021).", "Spin–orbit coupling is left out, which can move the gradients at and beside Ce. In our tests it moved some heavy elements' by next to nothing, and Bi's in Bi₂Se₃ by over half.", "The gradients are those of the magnetic state, whose order, uneven filling of the orbitals or slight distortion can give a site a gradient or an asymmetry that the structure's symmetry forbids. Where it makes a site's atoms differ, the largest is given. An NQR line leaves out the hyperfine field of that order, which would split it.", "The remaining notes are on the crystal's structure and ground state.", "r²SCAN leaves the 4f electron of trivalent Ce at the Fermi level, which can make an insulator a metal. A partly filled 4f shell has several states in r²SCAN, and a calculation can end in one that is up to 0.1 eV per atom above the lowest.", "r²SCAN can give a metal moments that are too large, or that the real one lacks, and can choose the wrong order."], "caution": "Some of these results are doubtful; see the notes after them.", "structure": {"origin_choice": 2, "cell": {"a": 4.039, "c": 6.827}, "sites": [["Ce", "2c", 0.25, 0.25, 0.3171], ["Co", "2a", 0.75, 0.25, 0], ["Si", "2c", 0.25, 0.25, 0.831]], "relaxed_in": "r²SCAN", "starting_structure": "a calculated one from the Materials Project"}, "values": {"sites": {"Ce": {"Vzz_1e21_V_per_m2": null}, "Co": {"Vzz_1e21_V_per_m2": -3.5, "asymmetry": 0.0, "Vzz_axis": "along c", "isotope": "59Co", "quadrupole_coupling_size_MHz": 35.5, "highest_NQR_line_MHz": 7.61}, "Si": {"Vzz_1e21_V_per_m2": 0.76, "asymmetry": 0.0}}}, "ground_state": {"method": "r²SCAN", "program": "dft", "energy_above_hull_meV_per_atom": 0, "magnetic_order": "ferrimagnetic"}, "notes_on_the_results": {"notes": ["In 10²¹ V/m², Vzz comes out as +1.51 (asymmetry 0.00) at Ce. That isn't given as a value, since the f shell may be partly filled, and this calculation can't be relied on for which of its orbitals are filled.", "By Löwdin's projections, Co's d orbitals hold 7.91 electrons, and dxy + dx²−y² − (dxz + dyz)/2 − dz² is −0.12, with z along the axis of Vzz. These counts move charge from anions to cations, so they compare only between sites with like neighbours, and to about 0.03 electron. A positive imbalance makes Vzz more positive, but uneven p orbitals, which aren't counted, often outweigh it.", "At Si, a coarser mesh of k-points may change the gradient by up to a quarter, or by 0.04 × 10²¹ V/m² where it is small.", "The remaining notes are on the crystal's structure and ground state.", "Learned potentials relaxed some other structures of this formula and put them higher, and DFT didn't calculate them, so one may still be lower."]}, "run_times": {"this_property": ["r²SCAN single point with electric field gradients, 2 runs (6 atoms, spin-polarised): 30 s (1,690 k-points) and 46 s (3,584 k-points) on 16 vCPUs (AMD EPYC).", "r²SCAN single point (6 atoms, 720 k-points, spin-polarised): 56 s on 4 vCPUs (AMD EPYC).", "Together these used 24 vCPU-minutes."]}}